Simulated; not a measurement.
{"formula": "Na2MgNpSe4", "space_group": "P2/m", "property": "magnetic ground state among collinear orders", "method": {"name": "r²SCAN", "program": "dft", "known_error": "On compounds of Ce, Yb and the actinides in our tests, it told rightly whether a magnet has a net moment or is an antiferromagnet in 29 of 41, and gave moments to 30 of 43 that have no magnetic order."}, "notes": ["The moments are spins alone, and a site's is that within a sphere whose radius is about 0.4 of its atom's shortest bond.", "A label such as Se1 counts that element's sites, in the structure's order.", "The values with spin–orbit coupling rest on a further run, with no atom moved and the spins started along c. All the others leave it out. A small change in an actinide's spin doesn't show that the coupling matters little.", "A partly filled 5f shell has several states in r²SCAN, and a calculation can end in one that is up to 0.1 eV per atom above the lowest, with another gap and another ranking of the magnetic orders.", "The moments on neptunium are the spins alone, without the orbital moment, which opposes the spin and is usually as large or larger. The real moments on neptunium, and their order, may be quite different, or they may vanish.", "r²SCAN puts the filled 5f levels of neptunium too high and the empty ones too low, so the real gap may be much wider than r²SCAN's."], "caution": "Some of these results are doubtful; see the notes after them.", "values": {"magnetic_order": "antiferromagnetic", "kind_of_order_is_decided_in_this_method": true, "net_moment_μB_per_formula_unit": 0.0, "site_moments_μB": {"Np": [3.05, -3.05], "Se1": [0.05, -0.05], "Se2": [0.05, -0.05]}, "with_spin_orbit": {"sizes_of_spin_moments_μB": {"Np": 2.89}}, "without_it_on_the_same_k_points": {"sizes_of_spin_moments_μB": {"Np": 3.05}}, "list_of_orders": [{"order": "the ground state's order (spins opposed in none of the Np–Np pairs at 4.11 Å, all at 6.94 Å and none at 7.29 Å)", "energy_meV_per_magnetic_atom": -190}, {"order": "spins opposed in none of the Np–Np pairs at 4.11 Å, all at 6.94 Å and all at 7.29 Å", "energy_meV_per_magnetic_atom": -2.8}, {"order": "parallel spins", "energy_meV_per_magnetic_atom": 0}, {"order": "spins opposed in none of the Np–Np pairs at 4.11 Å, none at 6.94 Å and all at 7.29 Å", "energy_meV_per_magnetic_atom": 0.2}, {"order": "spins opposed in all of the Np–Np pairs at 4.11 Å, none at 6.94 Å and none at 7.29 Å", "energy_meV_per_magnetic_atom": 0.7}]}, "structure": {"cell": {"a": 6.945, "b": 4.109, "c": 7.29, "beta": 108.64}, "sites": [["Na", "1a", 0, 0, 0], ["Na", "1e", 0.5, 0.5, 0], ["Mg", "1f", 0, 0.5, 0.5], ["Np", "1g", 0.5, 0, 0.5], ["Se", "2m", 0.2374, 0, 0.7204], ["Se", "2n", 0.2531, 0.5, 0.2693]], "relaxed_in": "r²SCAN", "starting_structure": "a calculated one from the Alexandria database"}, "ground_state": {"method": "r²SCAN", "program": "dft", "energy_above_hull_meV_per_atom": 0}, "notes_on_the_results": {"notes": ["By their coarse meshes of k-points, the list's energies can be several meV off.", "Spins are parallel out to 4.11 Å, and opposed in all of the Np–Np pairs at 6.94 Å and in none at 7.29 Å. The spins form alternating (100) layers, 6.6 Å apart.", "This is the lowest state found from eight collinear starts. The list's distances and energies, per Np, are from rougher runs with fewer k-points, on the structure relaxed from parallel spins. With the full k-points, and relaxed only where that promised a gain, this state lies 2.3 meV per Np below parallel spins. Relaxing this order promised next to no gain, so its structure is the one to which the parallel start relaxed. The list leaves out further states, from +0.9 up. In the list, the state at +0.2 is a metal.", "The list's differences are far larger than the final runs', so its states probably have other fillings of the orbitals, and those differences aren't couplings of the spins."]}}